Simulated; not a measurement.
{"formula": "Pd15PtCu4", "space_group": "P4/mmm", "property": "magnetocrystalline anisotropy and orbital moments", "method": {"name": "r²SCAN with spin–orbit coupling, in the projected form, by second variation, summed by tetrahedra, without the spins' canting", "program": "dft", "known_error": "On 20 ferromagnetic metals in our tests, given their measured structures and orders, it had the measured easy direction for 16 and the anisotropy constant within a factor of two for 10, but another order can reverse its sign. r²SCAN has no unique form for spins that can tilt. On 60 random magnets with small cells, in the DFT code but with smearing, older PAW data and coarser k-meshes, the spin–orbit part in its multicollinear form, which we trust less, differed from the projected form's by a median of 21%, and had the other sign for 6."}, "notes": ["With so heavy an element, second variation can be a third off a self-consistent result.", "The anisotropy is for 0 K, and includes the dipolar energy. We haven't tested the orbital moments against measurements.", "An element's sites are numbered as they come in the structure.", "The remaining notes are on the crystal's structure and ground state.", "The magnetic orders were compared without spin–orbit coupling, which is strong on Pt, and can change which is lowest."], "caution": "The crystal's structure or ground state is in some doubt; see the notes after the results.", "structure": {"cell": {"a": 3.86, "c": 19.223}, "sites": [["Pd", "1a", 0, 0, 0], ["Pd", "2e", 0, 0.5, 0.5], ["Pd", "2g", 0, 0, 0.2036], ["Pd", "2g", 0, 0, 0.4011], ["Pd", "4i", 0, 0.5, 0.1041], ["Pd", "4i", 0, 0.5, 0.3022], ["Pt", "1c", 0.5, 0.5, 0], ["Cu", "2h", 0.5, 0.5, 0.2031], ["Cu", "2h", 0.5, 0.5, 0.4011]], "relaxed_in": "r²SCAN", "starting_structure": "a calculated one from the Alexandria database"}, "values": {"anisotropy_constant_MJ_per_m3": -0.44, "anisotropy_energy_meV_per_magnetic_atom": -0.11, "easy_plane_at_right_angles_to": "c", "direction_is_clear_of_the_k_point_error": true, "spin_magnetisation_T": 0.11, "orbital_moments_μB": {"spins along c": {"Pd1": 0.005, "Pd2": 0.01, "Pd3": 0.017, "Pd4": 0.011, "Pd5": 0.023, "Pd6": 0.014, "Pt": 0.088, "Cu1": 0.004}, "spins along a": {"Pd1": 0.006, "Pd2": 0.009, "Pd3": 0.023, "Pd4": 0.009, "Pd5": 0.009, "Pd6": 0.014, "Pt": 0.18, "Cu1": 0.005}}}, "ground_state": {"method": "r²SCAN", "program": "dft", "energy_above_hull_meV_per_atom": 8, "magnetic_order": "ferromagnetic", "kind_of_order_is_decided_in_this_method": false}, "notes_on_the_results": {"notes": ["Spin–orbit coupling is added to the collinear state by second variation. In r²SCAN the spin moments within atomic spheres are Pd1 0.14, Pd2 0.10, Pd3 0.18, Pd4 0.11, Pd5 0.24, Pd6 0.15, Pt 0.30 μB. The magnetic atoms are taken to be those of Pd3, Pd5 and Pt.", "The spins lie in the plane at right angles to c. Along c they cost 0.114 meV per magnetic atom more, so K = −0.44 MJ/m³, to within about 0.09 from the k-points and how they are summed.", "In meV per magnetic atom, the energy along a less that along c is made of −0.066 from spin–orbit coupling in second variation with smearing, −0.048 from removing the smearing and +0.000 from the dipolar fields between the atoms (without a sample's shape). Half the change in each element's spin–orbit energy is Pd −0.037, Pt +0.051, Cu +0.001. That splits what two elements cause together equally between them, and would add up to the first part if second order were exact. Here the shares add up to +0.015, which is far from it, so they are at best a rough guide to which element causes the anisotropy.", "Orbital moments are means over a site's atoms, projected on orthogonalised (Löwdin) atomic orbitals, in second variation, and positive where parallel to the atom's spin.", "The anisotropy field 2|K|/M would be 10.3 T, but no field, magnetic hardness or energy product is given as a value where μ₀M is under 0.2 T.", "The dipolar part is summed over the spin density of the run without spin–orbit coupling. It leaves out each atom's field on itself, taking an atom to be all the points that lie nearest to it.", "In its projected form, r²SCAN sees the spin density only along the direction that is being tested, so a tilt of the spins away from that direction has no exchange field. Symmetry lets the spins cant when they lie along some of these directions. The projected form leaves out the energy of that canting, which can exceed the whole anisotropy, and reverse its sign.", "By the DFT code's own check, second variation's spin–orbit part may be off even in sign, through terms of higher order in the coupling or too coarse a k-mesh.", "The finest k-mesh has 4,374 points. The directions' energies are summed on it by tetrahedra, which have no smearing but converge more slowly with the k-mesh. The density, the spin and orbital moments and the elements' shares have a Gaussian smearing of 0.1 eV. The PAW data and the cutoff, of 627 eV, are the defaults of the DFT code.", "The remaining notes are on the crystal's structure and ground state.", "The magnetic order is undecided, since the lowest states are too close to rank with confidence. DFT often gives a metal weak moments that the real one lacks, so this one's may not be real.", "Spin–orbit coupling takes the ground state's largest spin moment from 0.34 to 0.07 μB."]}, "run_times": {"this_property": ["r²SCAN single point (20 atoms, 162 k-points, spin-polarised): 37 s on 8 vCPUs (Intel Xeon).", "NumPy and SciPy, dipolar sum over the spin density: 10 s on 8 vCPUs (Intel Xeon).", "r²SCAN single point with force-theorem magnetic anisotropy, continued from the converged state, 3 runs (20 atoms, 162 k-points, spin-polarised): from 1.9 min to 14 min (4,374-point k-mesh for the non-self-consistent bands) on 8 vCPUs (Intel Xeon), summing to 22 min.", "Together these used 3.0 vCPU-hours."]}}